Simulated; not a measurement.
{"formula": "BaGe2S5", "space_group": "Fd-3m", "property": "Seebeck coefficient against doping and temperature", "of": {"carriers": "electrons"}, "method": {"name": "Boltzmann equation at a constant relaxation time, on HSE06's bands with spin–orbit coupling, as our own script fitted them to its levels and r²SCAN's", "program": "The DFT code and BoltzTraP2 26.3.1", "known_error": "In our only tests with gaps over 1 eV in r²SCAN, on three oxides and TiCoSb, whose gaps reach 2.2 eV, it fell short of all 14 measured coefficients, typically by a third. Our checks add no k-points between the lines that a note describes, so a value can occasionally be off by several times what they show, above all where many bands cross near an edge, as in a supercell."}, "notes": ["Each mass is that of one parabolic band with as many electrons and the same conductivity or Seebeck coefficient.", "While one sign of carrier conducts, the coefficient depends on how the relaxation time changes with energy, and not on its length. The second set of values has scattering in proportion to the density of states, which in doped crystals missed measurements by more, nearly always falling short, and sometimes had the wrong sign.", "The highest power factor is sought among the dopings of 10¹⁷ to 10²¹ per cm³ that give the coefficient the carriers' own sign, and leave the Fermi level within 0.5 eV of the gap.", "Doping only moves the Fermi level in the static crystal's bands, which is crude at 10²¹ per cm³. Phonon drag and polarons are left out, and whether the crystal can be so doped or so heated isn't calculated.", "The remaining notes are on the crystal's structure and ground state.", "The gap in r²SCAN+rVV10 is typically 20 to 30% too narrow, by our tests."], "structure": {"origin_choice": 2, "cell": {"a": 14.936}, "sites": [["Ba", "16c", 0, 0, 0], ["Ge", "32e", 0.2913, 0.2913, 0.2913], ["S", "32e", 0.2083, 0.2083, 0.2083], ["S", "48f", 0.4501, 0.125, 0.125]], "relaxed_in": "r²SCAN+rVV10", "starting_structure": "a measured one from the Crystallography Open Database"}, "values": {"net_doping_per_cm3": [1e+18, 1e+19, 1e+20, 1e+21], "seebeck_coefficient_microvolt_per_K": {"300 K": [-609, -411, -215, -48], "600 K": [-674, -476, -278, -93], "900 K": [-713, -514, -317, -127]}, "seebeck_coefficient_with_scattering_by_density_of_states_microvolt_per_K": {"300 K": [-583, -385, -194, -52], "600 K": [-667, -469, -274, -99], "900 K": [-711, -513, -316, -128]}, "conductivity_over_relaxation_time_1e18_per_ohm_m_s": {"300 K": [0.026, 0.26, 2.5, 16], "600 K": [0.02, 0.2, 1.9, 15], "900 K": [0.017, 0.17, 1.6, 14]}, "fermi_level_above_the_conduction_band_bottom_eV": {"300 K": [-0.13, -0.07, -0.01, 0.11], "600 K": [-0.31, -0.19, -0.07, 0.11], "900 K": [-0.5, -0.32, -0.14, 0.09]}, "conductivity_mass_in_electron_masses": {"300 K": [1.1, 1.1, 1.1, 1.8], "600 K": [1.4, 1.4, 1.5, 1.9], "900 K": [1.7, 1.7, 1.7, 2.0]}, "seebeck_mass_in_electron_masses": {"300 K": [2.5, 2.4, 2.4, 1.6], "600 K": [2.0, 2.0, 2.0, 1.7], "900 K": [1.8, 1.8, 1.8, 1.6]}, "highest_power_factor_over_relaxation_time_1e10_W_per_m_K2_s": {"300 K": 12, "600 K": 18, "900 K": 25}, "doping_at_that_power_factor_per_cm3": {"300 K": 2e+20, "600 K": 3e+20, "900 K": 5e+20}, "seebeck_coefficient_at_that_power_factor_microvolt_per_K": {"300 K": -181, "600 K": -182, "900 K": -178}, "gap_of_these_bands_eV": 3.36}, "ground_state": {"method": "r²SCAN+rVV10", "program": "dft", "energy_above_hull_meV_per_atom": 0, "magnetic_order": "none"}, "notes_on_the_results": {"notes": ["The bands are r²SCAN's, corrected by a fit to HSE06's own levels at 33 k-points. Near the edges the fit misses a point that is left out of it by about 6 meV, on average.", "The bands have a gap of 3.36 eV, against a gap of 2.65 eV in r²SCAN with spin–orbit coupling.", "Within 0.3 eV of their bottom, the conduction bands have minima at L (4 valleys) and at Γ (one valley, shared by 2 bands, 0.10 eV higher). Valleys with a barrier of under 15 meV between them count as one. Where two bands cross, the interpolation can make the crossing look like a valley.", "The sums count the calculated bands' states within 1.2 eV of the band edges, with BoltzTraP2's limit on the Fermi function's argument (fd._FD_XMAX) set to 60. For the second set, our script finds the mean squared velocity at each energy in bins of 0.005 meV, on up to eight randomly shifted k-meshes.", "BoltzTraP2 interpolated the bands from 135 k-points that symmetry leaves distinct, and misses further points near the edges by about 1 meV. The crystal's lattice planes lie up to 8.6 Å apart, so each k-point near a band edge was put on a line of 16 across the zone, at right angles to those planes. As a check, the sums were repeated with lines of half as many, with other random shifts. That changes the given tables of Seebeck coefficients and conductivities by 1% or less, with a coefficient's size taken as at least 86 μV/K and at most 500."]}, "run_times": {"this_property": ["r²SCAN single point, 2 runs (32 atoms): 14 s (16 k-points) and 20 s (4×4×4 k-mesh) on 4 vCPUs (AMD EPYC).", "r²SCAN single point with band energies (32 atoms, 16 k-points, bands at 8 k-points): 11 s on 16 vCPUs (AMD EPYC).", "r²SCAN single point with band energies (32 atoms, 16 k-points, bands at 4 k-points): 21 s on 4 vCPUs (AMD EPYC).", "r²SCAN+SOC single point with band energies, 5 runs (32 atoms, 16 k-points): from 15 s (bands at 3 k-points) to 84 s (bands at 38 k-points) on 16 vCPUs (AMD EPYC), summing to 3.0 min.", "Gaussian-process model of a hybrid's correction to the bands, 3 runs: 1 to 2 s each on 4 vCPUs (AMD EPYC), summing to 4 s.", "HSE06+SOC single point with band energies, 5 runs (32 atoms, 2×2×2 k-mesh, bands at 6 k-points, light settings): 2.4 to 4.0 min each on 32 vCPUs (AMD EPYC), summing to 14 min.", "r²SCAN+SOC single point with band energies, 2 runs (32 atoms, 16 k-points): 3.8 min (bands at 50 k-points) and 4.1 min (bands at 49 k-points) on 16 vCPUs (Intel Xeon).", "BoltzTraP2, band interpolation and Boltzmann transport, 2 runs (32 atoms, 32 bands): 16 s (135 irreducible k-points) and 30 s (114 irreducible k-points) on 4 vCPUs (AMD EPYC).", "BoltzTraP2, band interpolation and search for valleys (32 atoms, 32 bands, 42 irreducible k-points): 2 s on 4 vCPUs (AMD EPYC).", "Together these used 11 vCPU-hours."]}}